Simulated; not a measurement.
{"material": "amorphous As₁₅Te₈₅", "family": "infrared chalcogenide glasses", "design": {"base": "Te", "second": "As", "second_percent": 15, "third": null, "third_percent": 0, "fourth": null, "fourth_percent": 0}, "nominal_atomic_percent": {"As": 15.0, "Te": 85.0}, "method": "One cell of this glass. A learned potential (a NEP) made a melt of about 100 atoms at 1400 K. The DFT code then cooled it on r²SCAN+rVV10's own forces, from 1200 to 300 K at 14 K/ps under 0.3 GPa, at Γ, with large-core PAW datasets, a cutoff of 300 eV, a smearing of 0.15 eV, steps of 12 fs and a loose convergence of the electrons. It then relaxed the atoms and the volume at 0 K, with its usual datasets. One cell's values scatter about the glass's. The load was chosen to bring six trial glasses near their measured densities when a learned potential cooled them. So fast a quench leaves more disorder than a real glass has, and the composition may really crystallise or unmix. The DFT code calculated the cells in r²SCAN+rVV10 at Γ, without spin. A cell counts as relaxed if no force is over 0.15 eV/Å. A learned potential proposes how the ions follow a strain or a field, and directions in which it slides are pinned. That can leave one cell's modulus a fifth too high. The moduli are Voigt's averages, an upper bound. Neighbours are counted within 0.4 Å of the sum of their covalent radii but not across four-membered rings, and their means are over the atoms. The mean bond length averages each kind of bond's median. The formation energy is from the elements' crystals, in the same build and at the same cutoff but on their own k-meshes, with no correction. The electrons' responses are plain r²SCAN's. ε∞ and the Born charges are by perturbation theory, on a shifted 2×2×2 mesh. The spectrum is the DFT code's, of independent electrons on a 2×2×2 mesh, with the empty bands raised by HSE06's shift. Tauc's line is fitted where α is 100,000 to 400,000 per cm. The index is at 1550 nm, from that spectrum alone. The index leaves out the defects' absorption, below the Tauc gap or under 0.25 eV in r²SCAN. From that cut up to the foot of the range of Tauc's fit, or to 0.2 eV above the cut if that is higher, ε₂ is capped by a curve of Tauc's form, (1 − cut/E)², which is scaled to meet the spectrum there, so that ε₂ falls to zero with no step. That shape is a choice. The cut, and the share of ε₂ that the cap keeps, are the whole glass's. A nearly gapless cell's index can be a fifth from the others'. In plain r²SCAN this cell's gap is 0.53 eV at Γ, but 0.39 eV on the spectrum's mesh, so a gap at Γ overstates its band gap.", "check_against_measurements": "None of these values has been checked against measurements.", "atoms_in_the_cell": {"As": 14, "Te": 83}, "density_g_per_cm3": 5.432, "youngs_modulus_gpa": null, "mean_coordination": 2.227, "mean_bond_length_angstrom": 2.736, "formation_energy_ev_per_atom": 0.114, "static_dielectric_constant": 26.679, "refractive_index": 4.25, "tauc_gap_ev": 0.781, "bulk_modulus_gpa": null, "shear_modulus_gpa": null, "electronic_dielectric_constant": 15.681, "hse06_gap_between_levels_at_gamma_ev": 0.823, "failures": [], "structure_relaxed_by_dft": {"cubic_cell_side_angstrom": 15.267, "positions_angstrom": {"As": [[7.492, 2.927, 0.62], [2.473, 3.847, 10.63], [3.651, 6.645, 3.133], [7.047, 4.776, 2.213], [0.423, 8.71, 1.808], [9.33, 12.914, 3.15], [0.3, 10.88, 0.469], [6.225, 13.956, 5.466], [6.372, 11.776, 10.447], [6.193, 0.108, 3.432], [14.091, 14.108, 11.217], [0.216, 10.979, 12.328], [6.402, 6.671, 14.797], [3.702, 12.227, 13.788]], "Te": [[8.672, 0.981, 3.305], [5.311, 7.429, 12.495], [5.249, 10.459, 7.304], [12.16, 8.578, 13.418], [15.062, 5.469, 8.601], [10.558, 12.854, 5.636], [7.622, 1.731, 8.804], [4.898, 9.915, 2.431], [3.225, 0.668, 5.363], [6.447, 0.842, 13.103], [0.419, 13.466, 13.185], [12.574, 13.864, 0.889], [9.169, 15.09, 6.764], [10.986, 11.886, 15.063], [1.064, 6.299, 3.654], [9.052, 3.975, 7.836], [7.409, 11.782, 4.528], [11.701, 12.887, 11.888], [10.397, 9.179, 5.304], [15.222, 11.46, 9.703], [1.657, 15.254, 9.573], [13.649, 8.685, 7.405], [2.287, 2.145, 12.631], [10.121, 6.433, 5.392], [14.95, 0.758, 3.637], [5.015, 4.574, 10.232], [4.414, 4.189, 2.498], [12.76, 6.514, 0.106], [5.191, 2.907, 8.015], [12.201, 10.348, 10.907], [2.627, 12.056, 0.989], [3.357, 3.646, 14.824], [9.983, 13.833, 9.176], [1.266, 3.953, 5.151], [7.168, 8.473, 7.404], [7.491, 8.668, 11.377], [13.06, 4.414, 2.866], [10.855, 1.124, 12.259], [12.714, 5.453, 5.459], [5.844, 14.078, 9.228], [10.083, 0.6, 14.839], [2.662, 10.074, 12.631], [12.418, 6.588, 11.508], [1.096, 10.588, 5.043], [10.045, 5.198, 11.692], [4.483, 0.305, 11.195], [6.033, 11.07, 14.338], [8.78, 7.743, 14.346], [12.469, 1.727, 2.845], [2.425, 12.594, 9.186], [0.966, 0.643, 6.959], [6.269, 6.797, 5.426], [0.682, 7.51, 10.376], [6.965, 8.162, 3.123], [1.945, 8.228, 6.234], [1.812, 5.799, 12.262], [13.555, 10.056, 4.939], [10.25, 10.656, 2.233], [11.149, 9.685, 8.152], [7.683, 12.452, 12.611], [3.728, 13.268, 4.825], [14.431, 12.299, 2.345], [0.868, 3.626, 0.86], [9.852, 6.438, 1.306], [0.42, 7.035, 15.071], [4.877, 0.048, 15.211], [3.466, 8.024, 0.888], [14.532, 3.384, 10.357], [12.627, 2.552, 6.627], [3.167, 9.217, 8.622], [11.636, 3.651, 8.997], [10.06, 3.412, 0.417], [6.305, 13.53, 1.531], [13.259, 13.511, 6.288], [13.091, 8.243, 2.376], [8.522, 11.486, 8.942], [8.068, 3.483, 4.295], [6.581, 4.212, 13.781], [2.426, 4.939, 7.425], [12.89, 0.164, 8.181], [8.386, 6.39, 9.83], [1.005, 0.865, 1.249], [13.599, 1.185, 12.542]]}}, "notes_on_the_results": {"why_null": "Values of youngs_modulus_gpa, bulk_modulus_gpa and shear_modulus_gpa that aren't known to be sound are left out."}, "run_times": ["melt and quench on a learned NEP in LAMMPS, and an anneal on PET-MAD-S 1.6, of which only 4 hot melts are used here, 6 runs (97 to 104 atoms): 638 to 865 s each on 4 vCPUs (Intel Xeon).", "r²SCAN+rVV10 dynamics in the DFT code, for one of a quench's four stages, 16 runs (97 to 104 atoms): 2,196 to 7,435 s each on 16 vCPUs (AMD EPYC, Intel Xeon).", "r²SCAN+rVV10 relaxation, 4 runs (97 to 104 atoms): 117 to 751 s each on 8 vCPUs (AMD EPYC, Intel Xeon).", "r²SCAN+rVV10 elastic constants in the DFT code, with the ions' moves proposed by the learned potential PET-MAD-S 1.6, 4 runs (97 to 104 atoms): 256 to 599 s each on 16 vCPUs (AMD EPYC, Intel Xeon).", "r²SCAN optical spectrum and HSE06 levels in the DFT code, 4 runs (97 to 104 atoms): 190 to 284 s each on 16 vCPUs (Intel Xeon).", "r²SCAN response to a field in the DFT code, 2 runs (97 atoms): 837 to 1,378 s each on 16 vCPUs (Intel Xeon).", "r²SCAN+rVV10 force constants in the DFT code, along moves proposed by the learned potential PET-MAD-S 1.6, 3 runs (97 to 104 atoms): 225 to 320 s each on 16 vCPUs (Intel Xeon).", "r²SCAN response to a field in the DFT code, with no result as it ran out of memory: 407 s on 16 vCPUs (Intel Xeon).", "r²SCAN response to a field in the DFT code (104 atoms): 388 s on 32 vCPUs (AMD EPYC)."]}